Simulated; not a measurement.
{"formula": "Zn2P2Se6", "space_group": "C2/m", "property": "refractive index and optical absorption", "method": {"name": "r²SCAN+rVV10 by independent particles, moved to HSE06's gap, without excitons, local fields, phonons or spin–orbit coupling", "program": "dft", "known_error": "In our tests on 54 crystals with direct gaps over 1.2 eV, it missed the refractive index measured below the gap by 3% on average, while Abbe numbers were about a quarter too high, and absorption near the edge was often only half the measured."}, "notes": ["Local fields would lower the index and the absorption most for light polarised perpendicular to its layers. In our tests on four layered semiconductors, that index less the one within the layers was 0.2 to 0.6 too high, so a large birefringence may be half the real one, and a small one many times too small or of the wrong sign.", "The onsets share the error of HSE06's gap. In our tests on 150 semiconductors to which it gave 1 to 4 eV, HSE06 missed the measured gap by 0.3 eV on average, and was up to about 1 eV too narrow in ionic ones.", "Coordinates of k are in the reciprocal axes of the conventional cell.", "The remaining notes are on the crystal's structure and ground state.", "The gap in r²SCAN+rVV10 is typically 20 to 30% too narrow, by our tests."], "structure": {"cell": {"a": 6.274, "b": 10.868, "c": 7.045, "beta": 106.91}, "sites": [["Zn", "4g", 0, 0.1673, 0], ["P", "4i", 0.4461, 0, 0.8353], ["Se", "4i", 0.2428, 0, 0.2477], ["Se", "8j", 0.25, 0.3311, 0.2487]], "relaxed_in": "r²SCAN+rVV10", "starting_structure": "a calculated one, made by putting other elements into a structure from the Materials Project or the Crystallography Open Database and relaxing it with the learned potential PET-OMat"}, "values": {"refractive_index_at_long_wavelengths": 2.77, "electronic_permittivity": 7.66, "refractive_index_at_589_nm": 3.01, "refractive_index_at_589_nm_by_polarisation": {"perpendicular to the ab plane": 2.57, "along b": 3.21, "along a": 3.21}, "birefringence_at_long_wavelengths": 0.487, "birefringence_at_589_nm": 0.641, "abbe_number": null, "onset_of_direct_absorption_at_1_per_μm_eV": 2.77, "onset_above_band_gap_eV": 0.6, "onset_of_direct_absorption_at_10_per_μm_eV": 3.24, "direct_absorption_at_589_nm_per_μm": 0, "efficiency_of_an_ideal_solar_cell_0.5_μm_thick_by_direct_absorption_percent": 6.4}, "ground_state": {"method": "r²SCAN+rVV10", "program": "dft", "energy_above_hull_meV_per_atom": 0, "magnetic_order": "none"}, "notes_on_the_results": {"notes": ["Every transition is moved up by 0.58 eV, which makes the least direct gap 2.55 eV, as in HSE06. The band gap in HSE06 is 2.17 eV, and without phonons nothing is absorbed between the two.", "The transition across r²SCAN+rVV10's least direct gap, at a point near k = (0.33, 1, 0.02), is weak: its Kane energy 2|p|²/m is 0.03 eV, as a mean over polarisations. The first transition at that point whose mean Kane energy is 1 eV or more lies 1.20 eV higher.", "Some polarisation reaches 1 per μm at 2.72 eV, and at 3.05 eV all of them do, a spread of 0.33 eV. The first polarisation lies along b and the last perpendicular to the ab plane, 90° apart.", "Up to 10 eV, the mean ε₂, smoothed by 0.1 eV, has peaks of 12 at 4.5 eV and 10 at 7.5 eV.", "The mean index rises by 0.2442 from 656 to 486 nm, for an Abbe number of 8.2, which doesn't count, since the crystal absorbs at or near those wavelengths.", "Sunlight (AM1.5G) offers 11.1 mA/cm² above the band gap of 2.17 eV, of which a film 500 nm thick on a mirror, with no reflection at its front, absorbs 3.8 by direct transitions. With only the radiative loss of a perfect absorber with that gap, a film's efficiency would be 6.4%. With so indirect a gap a real film also absorbs with a phonon's help, as silicon does, and could be far more efficient."]}, "run_times": {"this_property": ["HSE06 single point with band energies (10 atoms, 45 k-points, bands at 9 k-points): 26 s on 16 vCPUs (AMD EPYC).", "r²SCAN+rVV10 single point with independent-particle optics, 2 runs (10 atoms, 80 k-points): 26 s (1 k-point for the optics, 18 empty bands) and 12 min (44 empty bands, k·p interpolation between the k-points) on 4 vCPUs (AMD EPYC).", "Together these used 58 vCPU-minutes."]}}